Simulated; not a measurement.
{"formula": "Rb4AuHCl2", "space_group": "P2/m", "property": "spin–orbit splittings at the band edges", "method": {"name": "r²SCAN with spin–orbit coupling", "program": "dft", "known_error": "In our tests on 11 semiconductors with no atom heavier than tellurium, r²SCAN's split-off energies were typically 5% under the measured ones (in Carrier and Wei, arXiv:cond-mat/0403409), while its gaps are usually too narrow, and its spin splittings have had only one test against measurement (Sakano et al., arXiv:1205.3005)."}, "notes": ["The bands, and so the gap, were made self-consistent with spin–orbit coupling, with no atom moved.", "The crystal has an inversion, which with time reversal keeps every level twofold, so no band's spins are split.", "Coordinates of k are in the reciprocal axes of the conventional cell.", "The remaining notes are on the crystal's structure and ground state.", "In our tests on compounds of Rh, Ir, Pd, Pt or Au with oxygen or a halogen, the gap in r²SCAN+rVV10 was typically 30 to 50% narrower than HSE06's, which may itself be too wide."], "structure": {"cell": {"a": 8.026, "b": 4.597, "c": 8.03, "beta": 109.19}, "sites": [["Rb", "2m", 0.2437, 0, 0.7354], ["Rb", "2n", 0.2534, 0.5, 0.265], ["Au", "1a", 0, 0, 0], ["H", "1f", 0, 0.5, 0.5], ["Cl", "1e", 0.5, 0.5, 0], ["Cl", "1g", 0.5, 0, 0.5]], "relaxed_in": "r²SCAN+rVV10", "starting_structure": "a calculated one from the Alexandria database"}, "values": {"r²SCAN_gap_without_the_coupling_eV": 2.92, "r²SCAN_gap_with_the_coupling_eV": 2.81, "valence_top_at": "zone-boundary point k = (0, 0.5, 0.5)", "conduction_bottom_at": "zone-boundary point k = (0, 0.5, 0.5)", "valence_spin_splitting_meV": 0, "valence_spin_splitting_coefficient_α_eV_Å": 0, "conduction_spin_splitting_meV": 0, "conduction_spin_splitting_coefficient_α_eV_Å": 0}, "ground_state": {"method": "r²SCAN+rVV10", "program": "dft", "energy_above_hull_meV_per_atom": 57, "magnetic_order": "none"}, "notes_on_the_results": {"notes": ["Without the coupling, neither edge is a threefold level that lies clear of the other bands, so no split-off energy is given."]}, "run_times": {"this_property": ["r²SCAN single point, 2 runs (8 atoms): 6 s (32 k-points) and 16 s (128 k-points) on 4 vCPUs (Intel Xeon).", "r²SCAN single point with band energies, 2 runs (8 atoms, 32 k-points): 9 s (bands at 33 k-points) and 12 s (bands at 96 k-points) on 4 vCPUs (Intel Xeon).", "r²SCAN+SOC single point with band energies (8 atoms, 32 k-points, with a search for the band edges over many further k-points): 7 s on 16 vCPUs (AMD EPYC).", "Together these used 4.7 vCPU-minutes."]}}